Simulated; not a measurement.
{"material": "amorphous SiO₂/largely crystalline HfO₂ with an oxide layer of 50% Ga and 50% In, at 10.9×10¹⁴ cations/cm²", "family": "thinner and thicker dipole layers between amorphous silica and largely crystalline hafnia", "design": {"dopant": "In", "codopant": "Ga", "share": 50, "cations": 12}, "added_cations_1e14_per_cm2": {"Ga": 5.44, "In": 5.44}, "method": "Learned potentials made this structure. NEP89 quenched the two films, and PET-MAD relaxed them, and then, with every mass set to 25 u, melted the middle of the stack at 5000 K, held it at 3200 K for 4.5 ps, cooled it to 1400 K in 9 ps and then to 100 K, and relaxed it. r²SCAN at 500 eV (PAW, Γ point, dipole correction) then relaxed it for up to 12 steps, towards 0.12 eV/Å. Atoms tagged 0 stayed where the potentials put them, and those tagged 2 moved as one body. The undoped stacks' and crystalline oxides' values were calculated beforehand in the DFT code, with the same PAW files. A threshold shift is the vacuum step of a blank, which is the same stack with a layer of HfO₂, less this stack's. The blank's layer has as many cations as this one. What HSE06 adds to the blank is taken from a blank with eight. No cell was tested for whether bonds still join the silica to the hafnia.", "check_against_measurements": "At this dose the method failed its check. With La, Al and Y, mean shifts from the blank were 0.37 V off, where predicting no shift gives 0.29, though the three came out in the measured order. From the stack with no layer, which wasn't the check's zero, they were 0.20 V off. The measured values were interpolated or scaled from other doses, and the other elements and quantities are unchecked at this one. No measured shift was compared for Ga. No measured shift was compared for In.", "limits": "There is no silicon channel, gate metal or fixed charge, and the layer was put at the interface by hand. The potentials have no explicit long-range electrostatics. PET-MAD's energies favour large dipoles more than r²SCAN's do, so it probably exaggerates differences between layers. The slab's free faces can set its gap. The melt's height is fixed by an assumed volume for each oxide, which the added thickness mostly repeats.", "note": "This is one small glass. Its step scatters from glass to glass by 0.6 to 1.2 V, depending on the layer, so only the mean of many is a prediction. A state's shares are as the DFT code divides it among the atoms, and another division would give other shares.", "zero_of_the_shifts": "The blank only adds HfO₂ to HfO₂, which should shift nothing, yet its vacuum step lies 0.41 ± 0.05 V from that of the stack with no layer, for an unknown cause. So the zero of these shifts is unsure by about that much, and those from the blank were mostly more negative than the measured ones. This layer's mean shift is negative from the blank and positive from the stack with no layer, so the calculation doesn't show which way it moves a threshold.", "threshold_shift_of_all_cells_V": {"mean": -0.045, "standard_error": 0.074, "cells": 126, "mean_from_the_stack_with_no_layer": 0.359}, "r2SCAN": {"vacuum_step_hafnia_less_silica_eV": -1.845, "slab_gap_eV": 3.185, "highest_filled_state_shares": {"O": 0.94, "Si": 0.03, "Hf": 0.0, "In": 0.03, "Ga": 0.0}, "lowest_empty_state_shares": {"O": 0.55, "Si": 0.02, "Hf": 0.09, "In": 0.25, "Ga": 0.09}, "threshold_shift_V": 0.128, "largest_force_left_eV_per_angstrom": 0.139, "dopants": {"Ga": {"effective_coordination_number": 4.57, "oxygen_bond_angstrom": 1.927, "share_of_its_oxygens_on_Si": 0.17, "share_of_its_oxygens_on_Hf": 0.79}, "In": {"effective_coordination_number": 4.65, "oxygen_bond_angstrom": 2.133, "share_of_its_oxygens_on_Si": 0.35, "share_of_its_oxygens_on_Hf": 0.58}}, "Si_O_Si_bridges": 42, "oxygens_on_one_Si": 12, "O_O_bonds": 0}, "structure_from_the_learned_potentials": {"cell_angstrom": [10.5, 10.5, 30.0], "elements": "O O Si O O O O O O Si Si Si Si O O Si O Si O O O Si Si O O Si O O Si O O O O Si O Si Si O O Si O O O O O O O O Si O O O Si O O O O Si Si Si Si O Si Si O O O O O Si O O Hf O O Hf O Hf Hf O O O Hf Hf O O Hf O Hf O Hf O O O Hf O Hf O O O O O Hf O O O O O O O O O O O O O O O O Hf O O Hf Hf O O O Hf O O Hf Hf O O O Hf O O Hf Hf O Hf Hf Hf In O O In O O O In O In O In O Ga O O O O Ga O O O O In O Ga Ga Ga Ga O", "tags": "110010010100100011101110111010101001111001101001011001010110000100111010212121212121211122222212111112212222111211112111111211222211222212212122111111111111111111111111111111", "positions_angstrom": [[6.475, 3.122, 12.669], [4.511, 8.552, 10.015], [0.344, 5.976, 6.307], [9.718, 9.804, 5.495], [4.91, 2.442, 10.642], [4.152, 6.838, 7.994], [7.251, 0.693, 5.38], [9.778, 5.958, 11.041], [0.529, 8.757, 7.614], [8.259, 9.359, 10.601], [0.458, 9.596, 8.986], [3.5, 6.407, 6.567], [0.271, 5.882, 12.328], [6.832, 5.11, 6.857], [0.654, 3.058, 8.038], [5.507, 4.121, 6.725], [7.095, 10.199, 9.851], [9.862, 10.442, 12.976], [7.878, 5.66, 9.252], [6.113, 8.684, 7.999], [2.849, 2.179, 9.085], [4.094, 3.237, 9.444], [8.208, 6.229, 10.744], [4.323, 5.068, 6.11], [0.559, 9.379, 12.586], [1.659, 8.628, 11.659], [1.209, 7.6, 15.776], [5.189, 3.599, 8.233], [1.228, 2.062, 9.139], [5.562, 2.706, 5.853], [2.573, 5.694, 13.837], [8.28, 10.356, 7.583], [3.808, 0.263, 16.319], [6.818, 10.139, 8.266], [4.544, 0.043, 5.463], [10.494, 2.868, 12.044], [0.716, 8.71, 16.87], [7.848, 7.808, 10.904], [9.554, 9.226, 9.667], [5.759, 1.071, 6.017], [3.595, 9.379, 7.614], [4.763, 6.837, 12.037], [7.695, 4.512, 14.499], [9.48, 6.137, 7.236], [3.899, 3.66, 12.695], [8.721, 3.647, 7.587], [3.735, 7.748, 5.605], [1.543, 9.09, 10.102], [0.486, 8.895, 5.98], [0.555, 2.413, 10.591], [1.476, 6.939, 11.779], [1.92, 6.02, 6.784], [4.563, 8.34, 8.418], [7.412, 5.459, 11.949], [1.916, 9.595, 5.535], [3.397, 4.589, 9.948], [0.292, 7.362, 5.41], [4.64, 8.388, 11.646], [5.029, 2.534, 12.256], [8.717, 0.44, 6.111], [3.476, 9.358, 5.985], [0.119, 4.393, 5.828], [10.071, 3.192, 6.822], [7.677, 4.148, 12.873], [9.642, 1.796, 6.11], [0.574, 0.648, 8.61], [3.153, 8.919, 12.18], [0.027, 1.47, 12.94], [8.984, 3.395, 12.285], [8.234, 5.179, 7.724], [8.684, 10.27, 11.864], [5.866, 0.78, 7.613], [6.683, 5.924, 23.094], [6.145, 2.878, 16.414], [4.934, 7.038, 22.803], [4.627, 4.152, 17.089], [6.682, 4.551, 24.566], [4.823, 9.408, 20.547], [1.436, 3.261, 24.194], [4.679, 5.33, 18.809], [3.185, 4.552, 24.565], [4.914, 10.358, 18.803], [8.434, 8.511, 24.19], [2.291, 1.38, 17.125], [1.437, 9.766, 22.607], [2.864, 8.52, 20.306], [8.566, 9.87, 20.39], [10.284, 3.224, 20.254], [3.183, 5.924, 23.091], [3.184, 9.801, 24.566], [10.184, 0.678, 23.09], [10.184, 4.554, 24.566], [3.184, 2.111, 24.62], [6.684, 7.361, 24.619], [1.39, 9.951, 20.412], [1.436, 4.515, 22.61], [8.138, 4.064, 20.312], [10.351, 5.784, 21.021], [3.613, 7.832, 17.409], [10.103, 6.373, 13.669], [7.763, 7.25, 14.907], [8.432, 4.516, 22.611], [8.434, 3.26, 24.193], [6.583, 8.095, 17.539], [10.184, 2.113, 24.618], [3.183, 7.36, 24.616], [4.934, 1.789, 22.803], [10.184, 7.364, 24.618], [3.783, 2.533, 18.032], [6.67, 5.309, 17.099], [6.627, 5.566, 20.861], [8.432, 9.765, 22.606], [5.124, 7.612, 19.797], [6.661, 0.026, 20.9], [8.144, 8.019, 19.659], [3.313, 0.428, 20.974], [8.434, 7.04, 22.802], [1.305, 5.596, 18.919], [9.085, 0.313, 18.581], [1.49, 4.297, 20.578], [10.166, 0.566, 20.996], [1.007, 8.215, 18.43], [8.116, 3.584, 16.578], [6.684, 0.675, 23.093], [6.16, 3.165, 20.21], [3.144, 5.801, 20.951], [10.183, 9.804, 24.559], [1.435, 8.511, 24.19], [4.934, 9.762, 22.609], [1.436, 1.792, 22.803], [6.688, 6.652, 18.833], [3.146, 6.912, 19.127], [4.935, 4.513, 22.608], [6.685, 2.111, 24.619], [6.685, 9.802, 24.565], [4.935, 8.508, 24.192], [1.053, 10.263, 16.572], [8.434, 1.792, 22.802], [3.184, 0.675, 23.094], [10.006, 7.028, 19.519], [1.434, 7.041, 22.801], [5.066, 9.196, 16.948], [10.183, 5.926, 23.094], [4.935, 3.26, 24.192], [5.177, 1.433, 15.214], [9.049, 9.982, 14.308], [0.821, 2.896, 17.472], [4.58, 1.797, 19.799], [2.737, 5.167, 16.704], [9.848, 5.28, 16.458], [6.58, 10.298, 15.748], [3.299, 5.51, 11.729], [8.517, 5.599, 19.092], [8.714, 10.459, 16.379], [4.976, 8.11, 15.156], [3.205, 6.973, 15.376], [9.576, 8.434, 16.658], [0.995, 4.739, 17.177], [8.454, 3.048, 18.518], [4.828, 1.27, 13.223], [8.873, 1.964, 15.992], [1.441, 0.881, 18.954], [6.572, 5.923, 15.28], [10.33, 8.611, 20.676], [0.84, 4.29, 12.362], [3.39, 2.817, 15.573], [5.865, 9.202, 12.311], [6.773, 8.922, 14.082], [4.86, 5.203, 15.229], [9.665, 6.88, 15.361], [4.847, 4.578, 20.659], [3.392, 4.18, 14.383], [10.131, 1.936, 18.836], [3.275, 3.333, 20.554]]}, "structure_after_r2SCAN": {"cell_angstrom": [10.5, 10.5, 30.0], "elements": "O O Si O O O O O O Si Si Si Si O O Si O Si O O O Si Si O O Si O O Si O O O O Si O Si Si O O Si O O O O O O O O Si O O O Si O O O O Si Si Si Si O Si Si O O O O O Si O O Hf O O Hf O Hf Hf O O O Hf Hf O O Hf O Hf O Hf O O O Hf O Hf O O O O O Hf O O O O O O O O O O O O O O O O Hf O O Hf Hf O O O Hf O O Hf Hf O O O Hf O O Hf Hf O Hf Hf Hf In O O In O O O In O In O In O Ga O O O O Ga O O O O In O Ga Ga Ga Ga O", "tags": "110010010100100011101110111010101001111001101001011001010110000100111010212121212121211122222212111112212222111211112111111211222211222212212122111111111111111111111111111111", "positions_angstrom": [[6.465, 3.021, 12.641], [4.486, 8.588, 9.998], [0.344, 5.976, 6.307], [9.718, 9.804, 5.495], [4.952, 2.423, 10.515], [4.152, 6.838, 7.994], [7.251, 0.693, 5.38], [9.782, 5.884, 10.946], [0.529, 8.757, 7.614], [8.254, 9.318, 10.597], [0.458, 9.596, 8.986], [3.5, 6.407, 6.567], [0.345, 5.851, 12.18], [6.832, 5.11, 6.857], [0.654, 3.058, 8.038], [5.507, 4.121, 6.725], [7.121, 10.192, 9.85], [9.965, 10.371, 12.91], [7.839, 5.679, 9.212], [6.113, 8.684, 7.999], [2.874, 2.095, 8.992], [4.072, 3.186, 9.363], [8.215, 6.188, 10.696], [4.323, 5.068, 6.11], [0.624, 9.323, 12.466], [1.725, 8.559, 11.554], [1.487, 7.68, 15.467], [5.189, 3.599, 8.233], [1.257, 2.043, 9.098], [5.562, 2.706, 5.853], [2.633, 5.718, 13.542], [8.28, 10.356, 7.583], [3.925, 0.148, 15.985], [6.818, 10.139, 8.266], [4.544, 0.043, 5.463], [10.497, 2.821, 11.975], [0.938, 8.719, 16.569], [7.868, 7.767, 10.908], [9.586, 9.228, 9.721], [5.759, 1.071, 6.017], [3.595, 9.379, 7.614], [4.9, 6.809, 11.911], [7.768, 4.541, 14.302], [9.48, 6.137, 7.236], [3.918, 3.643, 12.531], [8.721, 3.647, 7.587], [3.735, 7.748, 5.605], [1.613, 9.112, 10.035], [0.486, 8.895, 5.98], [0.627, 2.379, 10.561], [1.517, 6.884, 11.523], [1.92, 6.02, 6.784], [4.563, 8.34, 8.418], [7.386, 5.362, 11.817], [1.916, 9.595, 5.535], [3.291, 4.506, 9.832], [0.292, 7.362, 5.41], [4.699, 8.372, 11.605], [5.016, 2.494, 12.121], [8.717, 0.44, 6.111], [3.476, 9.358, 5.985], [0.119, 4.393, 5.828], [10.071, 3.192, 6.822], [7.674, 4.062, 12.738], [9.642, 1.796, 6.11], [0.574, 0.648, 8.61], [3.19, 8.792, 12.193], [0.047, 1.409, 12.861], [8.956, 3.276, 12.124], [8.234, 5.179, 7.724], [8.64, 10.14, 11.95], [5.866, 0.78, 7.613], [6.882, 6.035, 22.68], [6.226, 2.881, 16.143], [5.133, 7.149, 22.389], [4.775, 4.208, 16.785], [6.881, 4.662, 24.152], [5.029, 9.504, 20.167], [1.635, 3.372, 23.78], [4.776, 5.4, 18.455], [3.384, 4.663, 24.151], [5.149, 10.412, 18.403], [8.633, 8.622, 23.776], [2.42, 1.395, 16.657], [1.636, 9.877, 22.193], [3.104, 8.628, 20.028], [8.746, 9.933, 20.031], [10.466, 3.334, 19.892], [3.382, 6.035, 22.677], [3.382, 9.912, 24.152], [10.383, 0.789, 22.676], [10.383, 4.665, 24.153], [3.383, 2.222, 24.207], [6.883, 7.472, 24.205], [1.59, 10.015, 19.994], [1.634, 4.626, 22.196], [8.33, 4.15, 19.904], [10.567, 5.925, 20.586], [3.888, 7.778, 17.024], [10.263, 6.491, 13.487], [7.961, 7.254, 14.644], [8.631, 4.627, 22.197], [8.633, 3.371, 23.78], [6.893, 8.239, 17.227], [10.383, 2.223, 24.204], [3.382, 7.471, 24.202], [5.133, 1.9, 22.389], [10.383, 7.474, 24.204], [3.894, 2.543, 17.619], [6.751, 5.406, 16.78], [6.807, 5.667, 20.457], [8.631, 9.876, 22.192], [5.303, 7.715, 19.394], [6.857, 0.147, 20.51], [8.312, 8.074, 19.366], [3.534, 0.545, 20.554], [8.632, 7.151, 22.388], [1.503, 5.667, 18.471], [9.244, 0.377, 18.237], [1.672, 4.406, 20.169], [10.353, 0.664, 20.583], [1.403, 8.336, 18.134], [8.207, 3.634, 16.216], [6.883, 0.786, 22.679], [6.325, 3.269, 19.788], [3.302, 5.912, 20.561], [10.382, 9.915, 24.146], [1.634, 8.622, 23.776], [5.133, 9.873, 22.195], [1.634, 1.903, 22.389], [6.874, 6.741, 18.479], [3.293, 7.055, 18.798], [5.134, 4.624, 22.194], [6.884, 2.222, 24.205], [6.884, 9.913, 24.151], [5.134, 8.619, 23.778], [1.063, 10.298, 16.223], [8.633, 1.902, 22.388], [3.383, 0.786, 22.68], [10.178, 7.138, 19.062], [1.633, 7.152, 22.387], [5.287, 9.214, 16.663], [10.382, 6.037, 22.68], [5.134, 3.37, 23.778], [5.267, 1.432, 14.928], [9.262, 9.841, 14.281], [0.93, 2.894, 17.113], [4.745, 1.892, 19.378], [2.828, 5.032, 16.199], [9.961, 5.216, 16.13], [6.7, 10.322, 15.432], [3.422, 5.509, 11.546], [8.703, 5.68, 18.683], [8.849, 10.52, 16.196], [5.38, 7.807, 14.896], [3.396, 6.983, 15.008], [9.835, 8.214, 16.618], [1.116, 4.714, 16.807], [8.624, 3.086, 18.185], [4.768, 1.178, 12.989], [8.927, 2.001, 15.633], [1.605, 0.932, 18.567], [6.522, 6.16, 15.012], [10.515, 8.712, 20.23], [0.8, 4.24, 12.337], [3.284, 2.622, 15.155], [5.901, 9.225, 12.232], [7.115, 8.966, 13.802], [4.94, 5.108, 14.912], [9.735, 6.853, 15.169], [5.022, 4.66, 20.259], [3.334, 4.176, 14.213], [10.334, 2.004, 18.503], [3.448, 3.44, 20.154]]}, "run_times": ["melt and quench of 2 cells with the learned potential PET-MAD, 64 runs (174 atoms): 2,272 to 5,808 s each on 4 vCPUs (AMD EPYC, Intel Xeon).", "r²SCAN relaxation, 127 runs (174 atoms): 98 to 1,355 s each on 16 vCPUs (AMD EPYC, Intel Xeon).", "HSE06 single point, 4 runs (174 atoms): 565 to 763 s each on 16 vCPUs (AMD EPYC)."]}